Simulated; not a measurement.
{"formula": "RbAg2SbS4", "space_group": "P3_221", "property": "relaxed structure and ground state", "method": {"name": "revPBE+D3", "program": "dft", "in_general": "The crystal is relaxed with density functional theory in a plane-wave PAW code, using revPBE+D3, with spin. That is revPBE, a GGA functional, with the D3(BJ) correction for dispersion forces. DFT starts from a learned potential's guess (PET-MAD or PET-OMat) where that lies near the starting structure, and from the starting structure too where the guess goes far. A few collinear magnetic orders are tried wherever a moment survives, and the relaxation keeps the starting symmetry unless such an order lowers it. All this is at 0 K, for perfectly ordered crystals, without zero-point energy, spin–orbit coupling or a Hubbard U."}, "structure": {"cell": {"a": 6.579, "c": 16.497}, "sites": [["Rb", "3a", 0.4419, 0, "2/3"], ["Ag", "6c", 0.1019, 0.3597, 0.5686], ["Sb", "3b", 0.2827, 0, "1/6"], ["S", "6c", 0.0176, 0.4947, 0.9512], ["S", "6c", 0.0928, 0.7517, 0.508]], "relaxed_in": "revPBE+D3", "starting_structure": "a measured one from the Crystallography Open Database", "before_relaxation": {"space_group": "P3_221", "cell": {"a": 6.63, "c": 16.7}, "sites": [["Rb", "3a", 0.443, 0, "2/3"], ["Ag", "6c", 0.0979, 0.3807, 0.5705], ["Sb", "3b", 0.2782, 0, "1/6"], ["S", "6c", 0.0198, 0.4934, 0.9467], ["S", "6c", 0.0924, 0.7598, 0.5079]]}}, "values": {"volume_Å3_per_atom": 25.76, "density_g_per_cm3": 4.44, "formation_energy_eV_per_atom": -0.361, "band_gap_eV": 0.74, "least_direct_gap_eV": 0.92, "magnetic_order": "none"}, "measured": ["Measured at an unlisted temperature: a = 6.630 Å and c = 16.700 Å (Schimek et al., Journal of Solid State Chemistry, 1996; COD 1509707). The relaxed volume is 2.7% smaller. In the measured cell, the relaxed fractional coordinates put every atom within 0.16 Å of its measured place."], "notes_on_the_results": {"notes": ["Relaxed RbAg₂SbS₄: space group P3_221, 24 atoms in the primitive cell, 25.76 Å³ per atom, 4.44 g/cm³", "Neighbours: Rb has 8 S at 3.32 to 3.46 Å. Ag has 4 S (2 at 2.44 to 2.45 and 2 at 2.77 to 2.79 Å, the nearest two 156° apart) [AgS₄, with angles of 85 to 156°]. Sb has 4 S (2 at 2.36 and 2 at 2.37 Å) [SbS₄ tetrahedron]. S1 has 1 Sb at 2.36 Å, 2 Ag at 2.45 and 2.77 Å and 2 Rb at 3.35 and 3.46 Å. S2 has 1 Sb at 2.37 Å, 2 Ag at 2.44 and 2.79 Å and 2 Rb at 3.32 and 3.40 Å. The shortest Ag–Sb distance is 3.70 Å, Ag–Ag 3.71 Å and Rb–Ag 3.99 Å.", "DFT ends in this structure both from the starting structure and from a learned potential's guess.", "Formation energy: −0.361 eV per atom, from bcc Rb (space group Im-3m), fcc Ag (space group Fm-3m), rhombohedral Sb (space group R-3m) and orthorhombic S₈ (space group Fddd).", "Magnetism: no moments survive from a start with parallel spins.", "Band gap (revPBE+D3): 0.74 eV, indirect, from A to Γ. At their nearest, the two edges' k-points lie 0.19 Å⁻¹ apart. The least direct gap is 0.92 eV, at a point near k = (0, 0, 0.17). Here k is in the reciprocal axes of the conventional cell."]}, "run_times": {"this_calculation": ["revPBE+D3 single point, 4 runs (24 atoms): from 37 s (36 k-points, spin-polarised) to 39 s (72 k-points) on 4 vCPUs (AMD EPYC), summing to 2.5 min.", "revPBE+D3 relaxation, 2 runs (24 atoms, 36 k-points): 11 s (2 steps) and 26 s (7 steps) on 16 vCPUs.", "revPBE+D3 relaxation (24 atoms, 9 k-points, 7 steps): 26 s on 4 vCPUs (AMD EPYC).", "revPBE+D3 single point with band energies, 2 runs (24 atoms, 50 k-points): 20 s (bands at 51 k-points) and 28 s (bands at 19 k-points) on 16 vCPUs.", "revPBE+D3 single point with band energies (24 atoms, 50 k-points, bands at 7 k-points): 31 s on 4 vCPUs (AMD EPYC).", "s-dftd3, D3 dispersion energies at several volumes (24 atoms): 1 s on 4 vCPUs (AMD EPYC).", "Together these used 37 vCPU-minutes."]}}